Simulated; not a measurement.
{"formula": "NbN", "space_group": "P-6m2", "property": "dilute substitutional solute", "of": {"solute": "Au"}, "method": {"name": "r²SCAN supercell, relaxed in a fixed cell and corrected for its strain", "program": "dft", "known_error": "In pure non-magnetic metals, plain r²SCAN missed 22 measured heats of solution by 0.13 eV on average and up to 0.5, 32 changes of volume by 0.6 Å³ and up to 3.8, with transition metals' the worst, and 18 bindings with a vacancy by 0.07 eV and up to 0.2, and all three heats at saturation were 0.3 to 0.7 eV too high; no compound was checked."}, "notes": ["One atom of Au took the place of one of Nb or N in a supercell of 64 atoms that repeats every 9.7 Å, and the atoms were relaxed in the fixed cell. Each of two unlike sites was calculated.", "No site between the atoms was calculated. Each relaxation kept its starting symmetry, so a lower form with less would have been missed. Zero-point motion and the entropy of vibrations are left out.", "The remaining notes are on the crystal's structure and ground state.", "A real form can lie above another if it is made at high pressure or temperature. DFT can also misrank two forms, as r²SCAN puts rutile above anatase, and hcp Co above bcc."], "structure": {"cell": {"a": 2.953, "c": 2.877}, "sites": [["Nb", "1a", 0, 0, 0], ["N", "1d", "1/3", "2/3", 0.5]], "relaxed_in": "r²SCAN", "starting_structure": "a calculated one from the Materials Project"}, "values": {"replaces": "Nb", "heat_of_solution_from_its_element_eV": 4.12, "chemical_potential_of_the_replaced_atom_for_that_heat_from_its_element_eV": -1.63, "heat_of_solution_at_saturation_eV": 4.12, "change_of_volume_Å3_per_solute_atom": 3.2}, "ground_state": {"method": "r²SCAN", "program": "dft", "energy_above_hull_meV_per_atom": 6, "magnetic_order": "none"}, "notes_on_the_results": {"notes": ["Its heat of solution on Nb is 4.12 eV, counted from fcc Au (space group Fm-3m). That is for the growth of the host that favours the solute most, with a chemical potential, counted from the element at 0 K, of −1.63 eV for Nb, in equilibrium with N₂ gas at 1000 K and 1 bar. It would be 8.71 eV on N, in the growth that favours each. So those differences aren't site preferences. In a growth in which the host is poorest in Nb, the Au prefers the site of Nb to that of N by 5.73 eV. In a growth in which the host is poorest in N, the Au prefers the site of Nb to that of N by 3.45 eV. None of the compounds of Au that were calculated would form first in that growth, so the heat at saturation is the same. The higher that is, the less dissolves.", "Relaxing moves the nearest atoms: 6 N by 0.20 Å outwards on average. By the cell's stress and the host's bulk modulus, each atom of Au would swell the crystal by 3.2 Å³, or 29% of a mean atom's volume. No moment was put on the solute.", "The remaining notes are on the crystal's structure and ground state.", "The crystal lies 6 meV per atom above another structure of this formula, one built by analogy with a form of TaN, in space group P-62m."]}, "run_times": {"this_property": ["Choice of a supercell: 4 s on 16 vCPUs (AMD EPYC).", "r²SCAN single point, 3 runs (2 atoms, 6,912 k-points): 8 to 14 s each on 4 vCPUs (AMD EPYC), summing to 32 s.", "r²SCAN single point, 4 runs (64 atoms): from 60 s (3×3×3 k-mesh, spin-polarised) to 8.1 min (6×6×6 k-mesh, spin-polarised) on 16 vCPUs (AMD EPYC), summing to 13 min.", "r²SCAN relaxation in a fixed cell, 5 runs (64 atoms, 3×3×3 k-mesh): from 45 s (4 steps) to 2.9 min (spin-polarised, 5 steps) on 16 vCPUs (AMD EPYC), summing to 6.6 min.", "Together these used 5.2 vCPU-hours.", "Its runs, timed or not, include those on the perfect crystal, but not any shared ones behind its elements' energies and its competing phases."]}}